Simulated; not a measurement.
{"formula": "FePSe", "space_group": "P2_1/c", "property": "electric field gradients and quadrupole couplings", "method": {"name": "r²SCAN", "program": "dft", "known_error": "In our tests on 74 crystals, 83 quadrupole couplings of various elements lay typically 10% from the measured ones, and within 25% four times in five, though small ones can be far off."}, "notes": ["The gradients are for atoms at rest. Vzz is the tensor's principal value of largest size.", "The remaining notes are on the crystal's structure and ground state.", "A crystal with this formula and space group has been made, but this one began from another, predicted structure, and needn't have the same arrangement of atoms.", "The gap in r²SCAN is typically 20 to 30% too narrow, by our tests."], "caution": "Some of these results are doubtful; see the notes after them.", "values": {"sites": {"Fe": {"Vzz_1e21_V_per_m2": 5.31, "asymmetry": 0.56, "Vzz_axis": "at 54° to its shortest bond (to P)"}, "P": {"Vzz_1e21_V_per_m2": -9.44, "asymmetry": 0.95}, "Se": {"Vzz_1e21_V_per_m2": 12.9, "asymmetry": 0.42}}}, "structure": {"cell": {"a": 5.763, "b": 5.688, "c": 5.766, "beta": 112.62}, "sites": [["Fe", "4e", 0.2159, 0.0103, 0.2088], ["P", "4e", 0.1481, 0.1393, 0.8312], ["Se", "4e", 0.3437, 0.6224, 0.1395]], "relaxed_in": "r²SCAN", "starting_structure": "a calculated one from the Open Quantum Materials Database"}, "ground_state": {"method": "r²SCAN", "program": "dft", "energy_above_hull_meV_per_atom": 3, "magnetic_order": "none"}, "notes_on_the_results": {"notes": ["By Löwdin's projections, Fe's d orbitals hold 7.05 electrons, and dxy + dx²−y² − (dxz + dyz)/2 − dz² is +0.16, with z along the axis of Vzz. These counts move charge from anions to cations, so they compare only between sites with like neighbours, and to about 0.03 electron. A positive imbalance makes Vzz more positive, but uneven p orbitals, which aren't counted, often outweigh it.", "Where the asymmetry is near 1, Vzz's sign and axis say little."]}, "run_times": {"this_property": ["r²SCAN single point with electric field gradients (12 atoms, 252 k-points): 19 s on 4 vCPUs (AMD EPYC).", "r²SCAN single point (12 atoms, 252 k-points): 34 s on 4 vCPUs (AMD EPYC).", "Together these used 3.5 vCPU-minutes."]}}